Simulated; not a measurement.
{"formula": "CsTlAgBr6", "space_group": "C2", "property": "band gap", "method": {"name": "HSE06, without phonons or spin–orbit coupling, but for the values that name the coupling", "program": "dft", "known_error": "We have no test on such magnets, and in our tests on 44 magnetic insulators of 3d metals HSE06 missed the measured gap by 0.7 eV on average."}, "notes": ["Whether the gap is direct is judged in the zone of the magnetic cell, which is twice as large as the crystal's primitive cell and folds its bands.", "That is with the moments along c, and is only an estimate, since a magnet's band edges may be other states in the two methods.", "The remaining notes are on the crystal's structure and ground state.", "r²SCAN+rVV10 can choose the wrong magnetic order, or give one to a crystal that really has none."], "values": {"band_gap_eV": 1.23, "gap_type": "indirect", "least_direct_gap_eV": 1.31, "band_gap_with_spin_orbit_eV": 1.21, "sizes_of_the_largest_moments_within_atomic_spheres_μB": {"Ag": 0.33, "Br": 0.13}}, "structure": {"cell": {"a": 7.454, "b": 11.573, "c": 8.034, "beta": 95.46}, "sites": [["Cs", "2a", 0, 0, 0], ["Tl", "2b", 0, 0.3454, 0.5], ["Ag", "2b", 0, 0.6963, 0.5], ["Br", "4c", 0.1273, 0.5338, 0.6998], ["Br", "4c", 0.1822, 0.2107, 0.7257], ["Br", "4c", 0.1895, 0.8505, 0.6764]], "relaxed_in": "r²SCAN+rVV10", "starting_structure": "a calculated one from the Alexandria database"}, "ground_state": {"method": "r²SCAN+rVV10", "program": "dft", "energy_above_hull_meV_per_atom": 80, "band_gap_eV": 0.48, "band_gap_with_spin_orbit_eV": 0.46, "magnetic_order": "antiferromagnetic"}, "notes_on_the_results": {"notes": ["The gap with spin–orbit coupling is HSE06's, less the 0.02 eV that the coupling takes from the gap in r²SCAN+rVV10 on this structure.", "The coupling changes the ground state's gap by at most a third, and on average narrows its direct gaps by under a third of the least one, so the bands are taken not to be inverted by it."]}, "run_times": {"this_property": ["HSE06 single point with band energies (18 atoms, 12 k-points, bands at 6 k-points, spin-polarised): 64 s on 32 vCPUs (Intel Xeon)."]}}